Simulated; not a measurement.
{"formula": "K3Ce2AcS6", "space_group": "C2/m", "property": "Bader charges", "method": {"name": "r²SCAN+rVV10, with Bader's analysis of the density", "program": "our DFT code", "known_error": "In our tests on over 100 crystals, our DFT code's and VASP's mean charges of an element differed by 0.01 e in the median, and by about 0.3 e at most, in perchlorates, where our DFT code's match a calculation with all the electrons."}, "notes": ["A Bader charge is not an oxidation state: in a salt it's usually smaller, and in an alloy it also counts how the atoms share the space.", "Our own script averages the atoms' charges, and gives any maximum of the density on a bond between two like atoms of a non-metal or metalloid to those atoms.", "The values leave out spin–orbit coupling.", "The remaining notes are on the crystal's structure and ground state.", "r²SCAN leaves the 4f electron of trivalent Ce at the Fermi level, which can make an insulator a metal. A partly filled 4f shell has several states in r²SCAN, and a calculation can end in one that is up to 0.1 eV per atom above the lowest.", "r²SCAN+rVV10 can choose the wrong magnetic order, or give one to a crystal that really has none."], "caution": "The crystal's structure or ground state is in some doubt; see the notes after the results.", "structure": {"cell": {"a": 7.419, "b": 12.852, "c": 7.678, "beta": 108.81}, "sites": [["K", "2a", 0, 0, 0], ["K", "4g", 0, 0.3337, 0], ["Ce", "4h", 0, 0.1667, 0.5], ["Ac", "2d", 0, 0.5, 0.5], ["S", "4i", 0.2276, 0, 0.7132], ["S", "8j", 0.2427, 0.3282, 0.7125]], "relaxed_in": "r²SCAN+rVV10", "starting_structure": "a calculated one from the Alexandria database"}, "values": {"mean_charges_e": {"K": 0.81, "Ce": 1.89, "Ac": 2.05, "S": -1.38}, "mean_basin_volumes_Å3": {"K": 21.5, "Ce": 20.8, "Ac": 24.9, "S": 35.9}}, "ground_state": {"method": "r²SCAN+rVV10", "program": "our DFT code", "energy_above_hull_meV_per_atom": 4, "magnetic_order": "antiferromagnetic", "kind_of_order_is_decided_in_this_method": false}, "notes_on_the_results": {"notes": ["The remaining notes are on the crystal's structure and ground state.", "The magnetic order is undecided, since the lowest states are too close to rank with confidence.", "The gap depends on the order: in r²SCAN+rVV10 and on the same k-points, another state, with a net moment of 2.0 μB per formula unit, has a gap that is 0.11 eV narrower.", "Beside the open 4f shell of trivalent Ce, the gap in r²SCAN+rVV10 usually opens at the 4f levels, and one of this size was typically a third of HSE06's in our tests."]}, "run_times": {"this_property": ["Our DFT code, r²SCAN+rVV10 single point with Bader charges (12 atoms, 5×5×5 k-mesh, spin-polarised): 2.0 min on 16 vCPUs (Intel Xeon)."]}}